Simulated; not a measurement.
{"formula": "La2Te3", "space_group": "Pnma", "property": "Bader charges", "method": {"name": "r²SCAN+rVV10, with Bader's analysis of the density", "program": "our DFT code", "known_error": "In our tests on over 100 crystals, our DFT code's and VASP's mean charges of an element differed by 0.01 e in the median, and by about 0.3 e at most, in perchlorates, where our DFT code's match a calculation with all the electrons."}, "notes": ["A Bader charge is not an oxidation state: in a salt it's usually smaller, and in an alloy it also counts how the atoms share the space.", "Our own script averages the atoms' charges, and gives any maximum of the density on a bond between two like atoms of a non-metal or metalloid to those atoms.", "The values leave out spin–orbit coupling.", "The remaining notes are on the crystal's structure and ground state.", "The ground state's band edges weren't searched for again with spin–orbit coupling, so its gap with that may be too wide. The ground state's two gaps alone don't show whether spin–orbit coupling has inverted the bands.", "With spin–orbit coupling a gap in r²SCAN+rVV10 is usually too narrow, unless the bands are inverted, so it needn't be nearer the real one than the gap without."], "caution": "The crystal's structure or ground state is in some doubt; see the notes after the results.", "values": {"mean_charges_e": {"La": 1.71, "Te": -1.14}, "mean_basin_volumes_Å3": {"La": 23.4, "Te": 41.4}}, "structure": {"cell": {"a": 12.474, "b": 4.524, "c": 12.114}, "sites": [["La", "4c", 0.0126, 0.25, 0.1867], ["La", "4c", 0.1942, 0.25, 0.5023], ["Te", "4c", 0.1211, 0.25, 0.9431], ["Te", "4c", 0.2724, 0.25, 0.2017], ["Te", "4c", 0.4543, 0.25, 0.8753]], "relaxed_in": "r²SCAN+rVV10", "starting_structure": "a calculated one from the Alexandria database"}, "ground_state": {"method": "r²SCAN+rVV10", "program": "our DFT code", "energy_above_hull_meV_per_atom": 0, "magnetic_order": "none"}, "notes_on_the_results": {"notes": ["The remaining notes are on the crystal's structure and ground state.", "Learned potentials relaxed some other structures of this formula and put them higher, and DFT didn't calculate them, so one may still be lower.", "In r²SCAN+rVV10, a gap as narrow as this crystal's is often half the real one, or less."]}, "run_times": {"this_property": ["Our DFT code, r²SCAN+rVV10 single point with Bader charges (20 atoms, 72 k-points): 30 s on 16 vCPUs (AMD EPYC)."]}}